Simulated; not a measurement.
{"formula": "La2Rh4Sb3", "space_group": "Cmce", "property": "orbital make-up of the electronic states", "method": {"name": "r²SCAN, with Löwdin's projections of the states", "program": "our DFT code", "known_error": "In our tests on 61 crystals, our DFT code and VASP agreed within 0.05 eV on a centre and 1 point on a share nine times in ten, but another choice of orbitals often changes a share by 10 to 60% of itself, and typically moves a centre by 0.1 eV, or by 0.3 for an early metal's d and 0.7 for a metal's p."}, "notes": ["Our DFT code projects the states on free atoms' orbitals, made orthogonal by Löwdin's method, and our own script averages over energy, so counts and shares are approximate.", "A shell's centre is the mean energy of the middle 80% of its filled states, over all its element's atoms, and its marks are the means around their 10% and 90% points. Its count includes its share of the bonds, so a formally empty shell has one too.", "Energies are from the Fermi level, and states are counted down to −12 eV, or −17 for La 5d, Sb 5s and Sb 5p. A shell may have gaps between its marks, so its centre is a mean and needn't be a level. Weight in a distant band can pull a mark far out, and the centre too.", "Densities of states are of both spins, and are converged to about 5%, except beside narrow peaks and in dips. Those at the Fermi level are averaged over about 0.1 eV, so beside a steep edge they take in its tail.", "The rest of the states lies in shells that aren't named, such as most elements' outer s, or in no orbital, as between the atoms. Most metals' empty p shells aren't projected on, so their neighbours' counts and shares take in part of that weight.", "The d shell of La is wide enough to take in part of the neighbours' states, so its weight in the filled states and at the Fermi level can be too high.", "The f shell of La is empty in the free atom, so its count is mixed in from other states, and its weight in the filled states and at the Fermi level depends much on the projection.", "These states are calculated without spin–orbit coupling, which would split Sb 5p."], "values": {"filled_shells": {"La 5d": {"electrons_per_atom": 2.2, "centre_eV": -2.86, "lower_mark_eV": -7.2, "upper_mark_eV": -0.5}, "La 4f": {"electrons_per_atom": 0.2, "centre_eV": -2.01, "lower_mark_eV": -4.3, "upper_mark_eV": -0.4}, "Rh 4d": {"electrons_per_atom": 8.5, "centre_eV": -2.57, "lower_mark_eV": -4.5, "upper_mark_eV": -1.2}, "Sb 5s": {"electrons_per_atom": 1.5, "centre_eV": -10.22, "lower_mark_eV": -11.5, "upper_mark_eV": -5.3}, "Sb 5p": {"electrons_per_atom": 3.2, "centre_eV": -3.98, "lower_mark_eV": -5.9, "upper_mark_eV": -1.0}}, "states_at_the_fermi_level_per_eV_per_atom": 0.62, "mean_states_per_eV_per_atom_in_ranges_from_the_fermi_level": {"−1.5 to 0 eV": 0.6, "−0.3 to 0 eV": 0.52, "0 to 0.3 eV": 0.5, "0 to 1.5 eV": 0.55}, "shares_at_the_fermi_level_percent": {"Rh 4d": 49, "Sb 5p": 20, "La 5d": 18, "Sb 5s": 3, "La 4f": 3, "the rest": 8}, "states_at_the_fermi_level_per_eV_per_atom_of_its_element": {"La 5d": 0.51, "La 4f": 0.073, "Rh 4d": 0.68, "Sb 5s": 0.059, "Sb 5p": 0.36}}, "structure": {"cell": {"a": 6.232, "b": 16.166, "c": 7.373}, "sites": [["La", "8f", 0, 0.1028, 0.4219], ["Rh", "8e", 0.25, 0.4266, 0.25], ["Rh", "8f", 0, 0.1723, 0.0147], ["Sb", "4a", 0, 0, 0], ["Sb", "8e", 0.25, 0.2611, 0.25]], "relaxed_in": "r²SCAN", "starting_structure": "a calculated one from the Alexandria database"}, "ground_state": {"method": "r²SCAN", "program": "our DFT code", "energy_above_hull_meV_per_atom": 44, "magnetic_order": "none"}, "notes_on_the_results": {"notes": ["Within 1.5 eV of the Fermi level the density of states, per eV and atom and averaged over about 0.1 eV, is highest (1.06) at the lower end of that range. Within 1.5 eV of the Fermi level it is lowest (0.24) at +0.65 eV."]}, "run_times": {"this_property": ["Our DFT code, r²SCAN single point with density of states (18 atoms, 180 k-points, 1,296-point k-mesh for the density of states): 2.2 min on 16 vCPUs (Intel Xeon)."]}}